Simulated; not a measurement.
{"formula": "BaGe2O5", "space_group": "Cmce", "property": "point defect", "of": {"defect": "interstitial Ba"}, "method": {"name": "HSE06 supercell at one k-point, with the atoms held where r²SCAN left them after a search in PBEsol, and corrected for its size", "program": "VASP 6.6.1, with our DFT code for the band gap and the permittivities, and pydefect 0.10.1 for the correction", "known_error": "This sort of defect wasn't checked systematically, but donors' levels deeper than 0.1 eV were 0.3 eV from measured ones on average, and anion vacancies' 0.5 eV."}, "notes": ["Charges from +2 to 0 were calculated, in a supercell of 96 atoms whose images lie 9.7 Å apart. There, at one mean-value k-point, away from Γ, VASP relaxed seven defect structures with PBEsol, and then, with r²SCAN, the best at each charge that the defect held. A relaxation stops, often at its first step in the second functional, once it is predicted to gain under 4 meV more in the first or 8 meV in the second, and that gain is counted. One that runs out of steps may have up to 50 meV left. The size correction (after Kumagai and Oba) uses a static permittivity of 11.1 to 14.9 by axis.", "Only its likeliest places were calculated, so a lower one may have been missed. Only the nearest neighbours are listed, so longer bonds may be left out.", "The remaining notes are on the crystal's structure and ground state.", "The measured crystal that matches it was made under high pressure, and may be only metastable at normal pressure.", "The gap in r²SCAN is typically 20 to 30% too narrow, by our tests."], "caution": "Some of these results are doubtful; see the notes after them.", "structure": {"cell": {"a": 5.546, "b": 9.874, "c": 14.359}, "sites": [["Ba", "8f", 0, 0.1629, 0.0806], ["Ge", "8f", 0, -0.0041, 0.359], ["Ge", "8f", 0, 0.1721, 0.8176], ["O", "8e", 0.25, 0.2536, 0.25], ["O", "8f", 0, -0.0055, 0.2386], ["O", "8f", 0, 0.1676, 0.3989], ["O", "16g", 0.2437, 0.0903, 0.9063]], "relaxed_in": "r²SCAN", "starting_structure": "a measured one from the Crystallography Open Database"}, "values": {"host_band_gap_eV": 3.91, "stable_charges": null, "transition_levels": [{"charges": "+2/+1", "above_valence_band_eV": 2.36, "below_conduction_band_eV": 1.55}, {"charges": "+1/0", "above_valence_band_eV": 2.78, "below_conduction_band_eV": 1.13}]}, "ground_state": {"method": "r²SCAN", "program": "our DFT code", "energy_above_hull_meV_per_atom": 29, "magnetic_order": "none"}, "notes_on_the_results": {"notes": ["VASP then ran HSE06 on three of the defect's structures and on the perfect cell, with the atoms held. Those are the states that were stable in r²SCAN or might become so, and the hybrid hasn't tested any other charge. The valence-band top is the perfect cell's highest level, moved by r²SCAN's step from its k-point to the true top, and the gap of 3.9 eV is HSE06's by our DFT code.", "The study in r²SCAN has these doubts. A separate search, for the crystal's doping limits, found this defect lower, with a formation energy at the valence-band top of 2.69 eV at a charge of +3. So which charges are stable isn't settled, nor is any level or energy that this undercuts. The hybrid ran only on its structures, so a level beside a charge of +3 isn't settled here either.", "As the Fermi level rises through the gap, the defect's charge seems to go from +2 to +1, then 0. (+2/+1) lies 2.36 eV above the valence-band top and 1.55 eV below the conduction-band bottom. (+1/0) lies 2.78 eV above the valence-band top and 1.13 eV below the conduction-band bottom. No negative state was found to be stable in the gap.", "Counting from the valence-band top, the study from r²SCAN's energies, in the same gap, has (+2/+1) at 2.37 eV; (+1/0) at 2.88 eV.", "At a charge of +2, it has 3 O at 2.23 to 2.43 Å, and one O atom has moved 1.1 Å away from it. At a charge of +1, with one unpaired electron and 38% of the atoms' spin on one Ge, it has 6 O at 2.26 to 2.72 Å, and one Ge atom has moved 1.8 Å away from it. At a charge of 0, it has 6 O at 2.29 to 2.75 Å, and one Ge atom has moved 1.9 Å away from it.", "No run was made at a negative charge, since the search stops where PBEsol shows no level of the defect's own for more electrons, so such a state isn't ruled out.", "HSE06 often makes so wide a gap too narrow, by a few tenths of an eV or, in the widest, by over 2 eV, so levels may lie further from one edge or both than is given, and one just inside the true gap may be missed."]}, "run_times": {"this_property": ["Our DFT code, r²SCAN single point (32 atoms, 32 k-points): 18 s on 4 vCPUs (AMD EPYC).", "Our DFT code, HSE06 single point (32 atoms, 32 k-points): 2.7 min on 16 vCPUs (AMD EPYC).", "Our DFT code, r²SCAN single point with band energies (32 atoms, 54 k-points, bands at 4 k-points): 33 s on 4 vCPUs (AMD EPYC).", "Our DFT code, r²SCAN DFPT Γ-point phonons, permittivity and Born charges with their ground state (32 atoms, 50 k-points, further k-points of its own for the field's response): 3.4 min on 16 vCPUs (AMD EPYC).", "pydefect, finite-size charge corrections, 9 runs: 2 to 3 s each on 4 vCPUs (AMD EPYC), summing to 22 s.", "Its runs, timed or not, include those on the perfect crystal, and the semilocal search for the defect's structures."]}}